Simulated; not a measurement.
{"series": "Ions by the loss of CH2 from the methyl radicals CH2X, in the gas", "what_changes": "the group X", "about": "These values are gathered from the members' own records, and the series may have further members that aren't given here. A pair of members is compared in the methods that have both. The methods disagree on it if two put it in opposite orders, each by more than any stated margin, and it's otherwise too close to tell if one is within that margin. Signs are counted likewise. A percentage is null where the mean size is within the margin. Agreement between methods doesn't show that they're right.", "quantities": [{"quantity": "the threshold at 0 K of dissociative attachment, with the electron on what is lost, in eV", "methods_and_checks": ["A threshold is the least energy that an electron has to bring for the parts at rest, with no barrier or resonance calculated, and a negative one means that the step gives out energy. Single points in PySCF, in a triple-zeta basis with diffuse functions (quadruple zeta for CCSD(T)), on ωB97X-D3(BJ) structures, with a shared spin–orbit shift and, unless the value is vertical, zero-point energy. A member may never have been made. Each ion has the lowest form that any start reached. Other isomers weren't searched for, and may lie lower. Thresholds of attachment aren't checked against measurements."], "members": [{"member": "e⁻ + C2H5 → CH3 + CH2⁻", "ωB97M-V": 3.63, "PBE0-D3(BJ)": 3.71, "r²SCAN-D4": 3.5, "B2GP-PLYP-D3(BJ)": 3.63, "CCSD(T)": 3.56}, {"member": "e⁻ + CH2CN → CN + CH2⁻", "ωB97M-V": 5.52, "PBE0-D3(BJ)": 5.59, "r²SCAN-D4": 5.38, "B2GP-PLYP-D3(BJ)": 5.45, "CCSD(T)": 5.18}, {"member": "e⁻ + CH2CHO → HCO + CH2⁻", "ωB97M-V": 3.63, "PBE0-D3(BJ)": 3.75, "r²SCAN-D4": 3.61, "B2GP-PLYP-D3(BJ)": 3.57, "CCSD(T)": 3.55}, {"member": "e⁻ + CH2NH2 → NH2 + CH2⁻", "ωB97M-V": 3.75, "PBE0-D3(BJ)": 3.83, "r²SCAN-D4": 3.62, "B2GP-PLYP-D3(BJ)": 3.75, "CCSD(T)": 3.65}, {"member": "e⁻ + CH2NHMe → NHMe + CH2⁻", "ωB97M-V": 3.62, "PBE0-D3(BJ)": 3.68, "r²SCAN-D4": 3.46, "B2GP-PLYP-D3(BJ)": 3.64, "CCSD(T)": 3.55}, {"member": "e⁻ + CH2NMe2 → NMe2 + CH2⁻", "ωB97M-V": 3.48, "PBE0-D3(BJ)": 3.52, "r²SCAN-D4": 3.29, "B2GP-PLYP-D3(BJ)": 3.52, "CCSD(T)": 3.45}, {"member": "e⁻ + CH2OMe → OCH3 + CH2⁻", "ωB97M-V": 3.5, "PBE0-D3(BJ)": 3.52, "r²SCAN-D4": 3.37, "B2GP-PLYP-D3(BJ)": 3.57, "CCSD(T)": 3.51}, {"member": "e⁻ + CH2SiH3 → SiH3 + CH2⁻", "ωB97M-V": 3.56, "PBE0-D3(BJ)": 3.54, "r²SCAN-D4": 3.43, "B2GP-PLYP-D3(BJ)": 3.57, "CCSD(T)": 3.5}, {"member": "e⁻ + CH2SiMe3 → SiMe3 + CH2⁻", "ωB97M-V": 3.78, "PBE0-D3(BJ)": 3.7, "r²SCAN-D4": 3.61, "B2GP-PLYP-D3(BJ)": 3.75, "CCSD(T)": 3.71}], "agreement": {"margin": 0.05, "all methods": {"on_each_member's_sign": {"agree": 9, "disagree": 0}, "on_each_pair's_order": {"agree": 19, "disagree": 3, "too_close_to_tell": 14}}, "PBE0-D3(BJ) against ωB97M-V": {"on_each_member's_sign": {"agree": 9, "disagree": 0}, "on_each_pair's_order": {"agree": 26, "disagree": 0, "too_close_to_tell": 10}, "mean_difference": 0.0411, "mean_absolute_difference_as_percent_of_the_mean_size": 1.7, "mean_absolute_difference_in_changes_between_members_as_percent_of_their_mean_size": 13.3}, "r²SCAN-D4 against ωB97M-V": {"on_each_member's_sign": {"agree": 9, "disagree": 0}, "on_each_pair's_order": {"agree": 28, "disagree": 0, "too_close_to_tell": 8}, "mean_difference": -0.133, "mean_absolute_difference_as_percent_of_the_mean_size": 3.5, "mean_absolute_difference_in_changes_between_members_as_percent_of_their_mean_size": 9.3}, "B2GP-PLYP-D3(BJ) against ωB97M-V": {"on_each_member's_sign": {"agree": 9, "disagree": 0}, "on_each_pair's_order": {"agree": 26, "disagree": 0, "too_close_to_tell": 10}, "mean_difference": -0.00222, "mean_absolute_difference_as_percent_of_the_mean_size": 0.9, "mean_absolute_difference_in_changes_between_members_as_percent_of_their_mean_size": 10.3}, "CCSD(T) against ωB97M-V": {"on_each_member's_sign": {"agree": 9, "disagree": 0}, "on_each_pair's_order": {"agree": 24, "disagree": 0, "too_close_to_tell": 12}, "mean_difference": -0.09, "mean_absolute_difference_as_percent_of_the_mean_size": 2.4, "mean_absolute_difference_in_changes_between_members_as_percent_of_their_mean_size": 17.6}}}, {"quantity": "the threshold at 0 K of dissociative ionisation, in eV", "methods_and_checks": ["A threshold is the least energy that an electron has to bring for the parts at rest, with no barrier or resonance calculated, and a negative one means that the step gives out energy. Single points in PySCF, in a triple-zeta basis with diffuse functions (quadruple zeta for CCSD(T)), on ωB97X-D3(BJ) structures, with a shared spin–orbit shift and, unless the value is vertical, zero-point energy. A member may never have been made. Each ion has the lowest form that any start reached. Other isomers weren't searched for, and may lie lower. The check that follows covers only the members that are marked as within it. On 16 measured thresholds of dissociative ionisation (of halomethanes, three hydrides and three carbonyls), ωB97M-V is off by a mean of 0.25 eV (2.1%), which passes the limit of 3% that was set beforehand, as do its trends."], "members": [{"member": "e⁻ + C2H5 → CH3⁺ + CH2 + 2 e⁻", "ωB97M-V": 14.01, "PBE0-D3(BJ)": 14.25, "r²SCAN-D4": 14.18, "B2GP-PLYP-D3(BJ)": 13.96, "CCSD(T)": 14.01}, {"member": "e⁻ + CH2CN → CN⁺ + CH2 + 2 e⁻", "ωB97M-V": 20.01, "PBE0-D3(BJ)": 20.04, "r²SCAN-D4": 19.81, "B2GP-PLYP-D3(BJ)": 20.01, "CCSD(T)": 19.8}, {"member": "e⁻ + CH2CHO → HCO⁺ + CH2 + 2 e⁻", "ωB97M-V": 12.47, "PBE0-D3(BJ)": 12.7, "r²SCAN-D4": 12.58, "B2GP-PLYP-D3(BJ)": 12.31, "CCSD(T)": 12.31}, {"member": "e⁻ + CH2NH2 → NH2⁺ + CH2 + 2 e⁻", "ωB97M-V": 15.51, "PBE0-D3(BJ)": 15.47, "r²SCAN-D4": 15.23, "B2GP-PLYP-D3(BJ)": 15.38, "CCSD(T)": 15.41}, {"member": "e⁻ + CH2NHMe → NHMe⁺ (rearranged) + CH2 + 2 e⁻", "note": "NHMe⁺ has 1 stretched or broken C–H bond (2.00 Å) and 1 new N–H contact at a bonding distance (1.02 Å). So this value isn't comparable with an intact ion's.", "ωB97M-V": 10.22, "PBE0-D3(BJ)": 10.32, "r²SCAN-D4": 10.18, "B2GP-PLYP-D3(BJ)": 10.15, "CCSD(T)": 10.14}, {"member": "e⁻ + CH2NMe2 → NMe2⁺ (rearranged) + CH2 + 2 e⁻", "note": "NMe2⁺ has 1 stretched or broken C–H bond (1.97 Å) and 1 new N–H contact at a bonding distance (1.02 Å). So this value isn't comparable with an intact ion's.", "ωB97M-V": 9.89, "PBE0-D3(BJ)": 9.95, "r²SCAN-D4": 9.81, "B2GP-PLYP-D3(BJ)": 9.81, "CCSD(T)": 9.81}, {"member": "e⁻ + CH2OMe → OCH3⁺ (rearranged) + CH2 + 2 e⁻", "note": "OCH3⁺ has 1 stretched or broken C–H bond (1.89 Å) and 1 new O–H contact at a bonding distance (0.98 Å). So this value isn't comparable with an intact ion's.", "ωB97M-V": 11.32, "PBE0-D3(BJ)": 11.43, "r²SCAN-D4": 11.34, "B2GP-PLYP-D3(BJ)": 11.3, "CCSD(T)": 11.28}, {"member": "e⁻ + CH2SiH3 → SiH3⁺ + CH2 + 2 e⁻", "ωB97M-V": 12.19, "PBE0-D3(BJ)": 12.3, "r²SCAN-D4": 12.3, "B2GP-PLYP-D3(BJ)": 12.14, "CCSD(T)": 12.23}, {"member": "e⁻ + CH2SiMe3 → SiMe3⁺ + CH2 + 2 e⁻", "ωB97M-V": 10.48, "PBE0-D3(BJ)": 10.48, "r²SCAN-D4": 10.44, "B2GP-PLYP-D3(BJ)": 10.47, "CCSD(T)": 10.6}], "agreement": {"margin": 0.05, "all methods": {"on_each_member's_sign": {"agree": 9, "disagree": 0}, "on_each_pair's_order": {"agree": 36, "disagree": 0}}, "PBE0-D3(BJ) against ωB97M-V": {"on_each_member's_sign": {"agree": 9, "disagree": 0}, "on_each_pair's_order": {"agree": 36, "disagree": 0}, "mean_difference": 0.0933, "mean_absolute_difference_as_percent_of_the_mean_size": 0.8, "mean_absolute_difference_in_changes_between_members_as_percent_of_their_mean_size": 3.1}, "r²SCAN-D4 against ωB97M-V": {"on_each_member's_sign": {"agree": 9, "disagree": 0}, "on_each_pair's_order": {"agree": 36, "disagree": 0}, "mean_difference": -0.0256, "mean_absolute_difference_as_percent_of_the_mean_size": 0.9, "mean_absolute_difference_in_changes_between_members_as_percent_of_their_mean_size": 4.9}, "B2GP-PLYP-D3(BJ) against ωB97M-V": {"on_each_member's_sign": {"agree": 9, "disagree": 0}, "on_each_pair's_order": {"agree": 36, "disagree": 0}, "mean_difference": -0.0633, "mean_absolute_difference_as_percent_of_the_mean_size": 0.5, "mean_absolute_difference_in_changes_between_members_as_percent_of_their_mean_size": 1.8}, "CCSD(T) against ωB97M-V": {"on_each_member's_sign": {"agree": 9, "disagree": 0}, "on_each_pair's_order": {"agree": 36, "disagree": 0}, "mean_difference": -0.0567, "mean_absolute_difference_as_percent_of_the_mean_size": 0.7, "mean_absolute_difference_in_changes_between_members_as_percent_of_their_mean_size": 3.3}}}, {"quantity": "the threshold at 0 K of dissociative attachment, with the electron on what remains, in eV", "methods_and_checks": ["A threshold is the least energy that an electron has to bring for the parts at rest, with no barrier or resonance calculated, and a negative one means that the step gives out energy. Single points in PySCF, in a triple-zeta basis with diffuse functions (quadruple zeta for CCSD(T)), on ωB97X-D3(BJ) structures, with a shared spin–orbit shift and, unless the value is vertical, zero-point energy. A member may never have been made. Each ion has the lowest form that any start reached. Other isomers weren't searched for, and may lie lower. Thresholds of attachment aren't checked against measurements."], "members": [{"member": "e⁻ + C2H5 → CH3⁻ + CH2", "ωB97M-V": 4.23, "PBE0-D3(BJ)": 4.33, "r²SCAN-D4": 4.16, "B2GP-PLYP-D3(BJ)": 4.23, "CCSD(T)": 4.14}, {"member": "e⁻ + CH2CN → CN⁻ + CH2", "ωB97M-V": 1.99, "PBE0-D3(BJ)": 2.24, "r²SCAN-D4": 2.13, "B2GP-PLYP-D3(BJ)": 2.01, "CCSD(T)": 1.95}, {"member": "e⁻ + CH2CHO → HCO⁻ + CH2", "ωB97M-V": 3.93, "PBE0-D3(BJ)": 4.07, "r²SCAN-D4": 3.92, "B2GP-PLYP-D3(BJ)": 3.93, "CCSD(T)": 3.88}, {"member": "e⁻ + CH2NH2 → NH2⁻ + CH2", "ωB97M-V": 3.73, "PBE0-D3(BJ)": 3.83, "r²SCAN-D4": 3.61, "B2GP-PLYP-D3(BJ)": 3.66, "CCSD(T)": 3.56}, {"member": "e⁻ + CH2NHMe → NHMe⁻ + CH2", "ωB97M-V": 3.89, "PBE0-D3(BJ)": 3.95, "r²SCAN-D4": 3.73, "B2GP-PLYP-D3(BJ)": 3.84, "CCSD(T)": 3.75}, {"member": "e⁻ + CH2NMe2 → NMe2⁻ + CH2", "ωB97M-V": 3.67, "PBE0-D3(BJ)": 3.67, "r²SCAN-D4": 3.42, "B2GP-PLYP-D3(BJ)": 3.61, "CCSD(T)": 3.57}, {"member": "e⁻ + CH2OMe → OCH3⁻ + CH2", "ωB97M-V": 2.69, "PBE0-D3(BJ)": 2.69, "r²SCAN-D4": 2.51, "B2GP-PLYP-D3(BJ)": 2.62, "CCSD(T)": 2.6}, {"member": "e⁻ + CH2SiH3 → SiH3⁻ + CH2", "ωB97M-V": 2.77, "PBE0-D3(BJ)": 2.76, "r²SCAN-D4": 2.69, "B2GP-PLYP-D3(BJ)": 2.88, "CCSD(T)": 2.76}, {"member": "e⁻ + CH2SiMe3 → SiMe3⁻ + CH2", "ωB97M-V": 3.51, "PBE0-D3(BJ)": 3.53, "r²SCAN-D4": 3.46, "B2GP-PLYP-D3(BJ)": 3.53, "CCSD(T)": 3.43}], "agreement": {"margin": 0.05, "all methods": {"on_each_member's_sign": {"agree": 9, "disagree": 0}, "on_each_pair's_order": {"agree": 33, "disagree": 0, "too_close_to_tell": 3}}, "PBE0-D3(BJ) against ωB97M-V": {"on_each_member's_sign": {"agree": 9, "disagree": 0}, "on_each_pair's_order": {"agree": 35, "disagree": 0, "too_close_to_tell": 1}, "mean_difference": 0.0733, "mean_absolute_difference_as_percent_of_the_mean_size": 2.2, "mean_absolute_difference_in_changes_between_members_as_percent_of_their_mean_size": 11.5}, "r²SCAN-D4 against ωB97M-V": {"on_each_member's_sign": {"agree": 9, "disagree": 0}, "on_each_pair's_order": {"agree": 34, "disagree": 0, "too_close_to_tell": 2}, "mean_difference": -0.0867, "mean_absolute_difference_as_percent_of_the_mean_size": 3.5, "mean_absolute_difference_in_changes_between_members_as_percent_of_their_mean_size": 15.5}, "B2GP-PLYP-D3(BJ) against ωB97M-V": {"on_each_member's_sign": {"agree": 9, "disagree": 0}, "on_each_pair's_order": {"agree": 34, "disagree": 0, "too_close_to_tell": 2}, "mean_difference": -0.0111, "mean_absolute_difference_as_percent_of_the_mean_size": 1.3, "mean_absolute_difference_in_changes_between_members_as_percent_of_their_mean_size": 7.9}, "CCSD(T) against ωB97M-V": {"on_each_member's_sign": {"agree": 9, "disagree": 0}, "on_each_pair's_order": {"agree": 34, "disagree": 0, "too_close_to_tell": 2}, "mean_difference": -0.0856, "mean_absolute_difference_as_percent_of_the_mean_size": 2.5, "mean_absolute_difference_in_changes_between_members_as_percent_of_their_mean_size": 6.9}}}]}